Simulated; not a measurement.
{"formula": "Mg3NbPd4", "space_group": "P4/mmm", "property": "Bader charges", "method": {"name": "r²SCAN, with Bader's analysis of the density", "program": "our DFT code", "known_error": "In our tests on over 100 crystals, our DFT code's and VASP's mean charges of an element differed by 0.01 e in the median, and by about 0.3 e at most, in perchlorates, where our DFT code's match a calculation with all the electrons."}, "notes": ["Sites are numbered by element in the order of the structure's list, and are given only where an element's atoms differ by 0.05 e or more.", "A Bader charge is not an oxidation state: in a salt it's usually smaller, and in an alloy it also counts how the atoms share the space.", "Our own script averages the atoms' charges, and gives any maximum of the density on a bond between two like atoms of a non-metal or metalloid to those atoms.", "Electrons between the atoms, as in an electride, count as an atom's unless the density has a maximum there."], "values": {"mean_charges_e": {"Mg": 1.57, "Nb": 1.02, "Pd": -1.44}, "charges_of_unlike_sites_e": {"Pd1": -1.59, "Pd2": -1.28}, "mean_basin_volumes_Å3": {"Mg": 5.5, "Nb": 14.8, "Pd": 23.6}}, "structure": {"cell": {"a": 2.958, "c": 14.382}, "sites": [["Mg", "1a", 0, 0, 0], ["Mg", "2g", 0, 0, 0.2438], ["Nb", "1b", 0, 0, 0.5], ["Pd", "2h", 0.5, 0.5, 0.1218], ["Pd", "2h", 0.5, 0.5, 0.3675]], "relaxed_in": "r²SCAN", "starting_structure": "a calculated one from the Alexandria database"}, "ground_state": {"method": "r²SCAN", "program": "our DFT code", "energy_above_hull_meV_per_atom": 31, "magnetic_order": "none"}, "run_times": {"this_property": ["Our DFT code, r²SCAN single point with Bader charges (8 atoms, 676 k-points): 20 s on 4 vCPUs (AMD EPYC)."]}}